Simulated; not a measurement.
{"fragment": "Al(MeCp)", "formula": "AlC6H7", "abbreviations": {"MeCp": "methylcyclopentadienyl, C6H7"}, "face": "Al₃Sc(111)", "about": "Part of a network of reactions for the thermal atomic layer deposition of Al3Sc on itself. The slab was cut from the crystal at rev-vdW-DF2's lattice (a = 4.094 Å), and is 7.3 Å thick, with its lowest 50% of atoms held and Al and Sc outermost. In rev-vdW-DF2 it had the lowest surface energy of 9 endings of 5 low-index faces that aren't polar, each in its smallest cell, at chemical potentials midway between those of the film's equilibria with its two neighbouring solids. In rev-vdW-DF2's tests of this slab with Cl, CO and an adatom, a finer k-mesh than the energies' moved an energy of adsorption by up to 0.03 eV (2.3%), a wider cell (where the site was the same) by 0.04 eV (2.8%), and more held layers by 0.11 eV (7.6%), where the percentages are of those energies' mean size.", "method": "Plane-wave PAW DFT. rev-vdW-DF2 made the structures and vibrations, from starts that learned potentials proposed, and r²SCAN+rVV10, optB88-vdW and RPBE are single points on those structures. optB88-vdW is close kin to rev-vdW-DF2, so their agreement shows little, and RPBE has no dispersion, so it binds large fragments too weakly. A star marks what is adsorbed. Each fragment is alone in its cell on a clean face, where a film that grows is crowded and rough. Energies are electronic, with no zero-point energy unless they say so. The slab is Al48Sc16, with its lowest 32 atoms held, in a cell of 1.16 nm² by 25 Å, with a dipole correction. Its k-mesh is 2×2 shifted for structures and 3×3 shifted for energies, which are extrapolated from a Gaussian smearing of 0.2 eV. Each energy had a search for lower electronic states. rev-vdW-DF2's also tested for a magnet, and the other methods have spin only where it found one. Free molecules and solids were relaxed in rev-vdW-DF2 too, in cells and meshes of their own, and each method has one cutoff for them and the slab. Atoms count as bonded within 1.22 times the sum of their covalent radii plus 0.1 Å, and hollows of different stacking aren't told apart. Wavenumbers are with the slab held still, so by the reduced mass the stretch of a bond to one of its atoms is too low, by up to about half where that atom is much the lighter.", "search": "The learned potential PET-MAD relaxed 112 starts, which were made by docking it at random sites. It then tried 96 changes to the lowest. Another learned potential relaxed 144 more starts. DFT relaxed 5 of the proposed structures.", "known_errors": ["Against 9 binding energies of H, O and small molecules on Ru, Rh and Ir, derived from measurements, the mean absolute error was 0.33 eV (29% of the mean size) in rev-vdW-DF2, 0.49 (43%) in r²SCAN+rVV10, 0.33 (29%) in optB88-vdW and 0.29 (25%) in RPBE. In rev-vdW-DF2, all of them were too strong. RPBE's error is mostly that of NH₃ and two alkanes, which it binds too weakly or not at all. In rev-vdW-DF2, 7 differences between them of over 0.2 eV (0.61 on average) were 25% off, and 100% had the right sign. So rev-vdW-DF2 missed our pass mark (0.2 eV and 25%, with differences under 50% off and 85% right in sign). Trends between faces are barely tested. No measured case had a halogen, a precursor or a large ligand, or was on Mo or a compound.", "In all 26 whole reactions that were checked against tabulated enthalpies (of metal halides, carbonyls and RuO₄), all four methods put the way from the gaseous precursor to the film too far uphill, by a mean 1.6 to 1.9 eV a molecule (47% to 57% of the mean size). Their spread doesn't show this error, and how it's shared among the steps is unknown.", "A random 75 early fragments were searched again, about three times as hard and from another seed. In rev-vdW-DF2 that found a state over 0.1 eV lower (3% of a mean formation energy) in 6 of them, by at most 0.8 eV. The larger ones among them had had about 50 to 65 starts on PET-MAD, where later ones have 112."], "adsorption_energy_eV": {"reaction": "Al(MeCp)(g) → Al(MeCp)*", "rev-vdW-DF2": -1.84, "r²SCAN+rVV10": -2.25, "optB88-vdW": -1.82, "RPBE": -1.23, "range": "1.02 eV, 57% of their mean size (0.43 eV without RPBE)", "signs": "agree"}, "formation_energy_eV": {"reaction": "Al(solid) + 6 CH4(g) → Al(MeCp)* + 8.5 H2(g)", "rev-vdW-DF2": 5.38, "r²SCAN+rVV10": 6.08, "optB88-vdW": 5.28, "RPBE": 6.67, "range": "1.39 eV, 24% of their mean size (0.80 eV without RPBE)", "signs": "agree"}, "desorption": {"about": "Whole, by detailed balance with an ideal gas, assuming that every collision sticks with no barrier, on 15 sites a nm². It may react sooner. The adsorbate's atoms vibrate harmonically on a rigid slab, with imaginary modes and those under 50 cm⁻¹ raised to that, which understates the entropy of what is loosely bound.", "°C": [200, 300, 400], "rev-vdW-DF2_zero_point_change_on_adsorbing_eV": 0.02, "free_energy_of_adsorption_at_10_Pa_eV": {"rev-vdW-DF2": [-0.56, -0.3, -0.05], "r²SCAN+rVV10": [-0.96, -0.7, -0.45], "optB88-vdW": [-0.53, -0.27, -0.02], "RPBE": [0.05, 0.31, 0.56]}, "log10_rate_constant_per_s": {"rev-vdW-DF2": [-2.0, 1.2, 3.4], "r²SCAN+rVV10": [-6.3, -2.3, 0.4], "optB88-vdW": [-1.7, 1.4, 3.6], "RPBE": [4.5, 6.6, 8.0], "range": [10.8, 8.9, 7.6], "range_without_RPBE": [4.6, 3.7, 3.2]}}, "in_rev-vdW-DF2": {"bonded": "Al to 3 Al", "bonds_to_the_slab_Å": {"Al1–Al(s)": [2.69, 2.69, 2.7]}, "own_bonds_Å": {"Al1–C6": 2.29, "C2–C6": 1.5, "Al1–C7": 2.27, "C6–C7": 1.43, "Al1–C9": 2.27, "C7–C9": 1.43, "Al1–C11": 2.27, "C9–C11": 1.42, "Al1–C13": 2.28, "C6–C13": 1.43, "C11–C13": 1.43}, "bader_charge_e": 0.02, "bader_charges_e": {"Al1": 0.83, "C2": 0.02, "C6": -0.17, "C7": -0.23, "C9": -0.22, "C11": -0.22, "C13": -0.23}, "work_function_eV": {"clean": 4.43, "with_it": 3.91}, "largest_move_of_a_slab_atom_Å": 0.09, "wavenumbers_cm-1": "35 38 46 74 91 109 118 190 223 294 325 415 584 593 626 775 789 836 845 871 925 965 1009 1023 1037 1059 1221 1225 1329 1358 1368 1388 1436 1446 1473 2916 2975 2977 3123 3127 3138 3150", "poses_and_their_eV_above_it_on_the_structures_mesh": [["Al to 3 Al", 0.0], ["Al to 2 Al and 1 Sc", 0.13]], "structure_Å": "Al1 0.00 0.00 1.97; C2 2.50 -1.50 3.56; H3 2.95 -1.79 4.52; H4 3.25 -0.90 3.02; H5 2.33 -2.43 2.99; C6 1.23 -0.74 3.76; C7 -0.08 -1.29 3.84; H8 -0.33 -2.35 3.76; C9 -1.01 -0.22 3.99; H10 -2.10 -0.32 4.06; C11 -0.28 1.00 4.00; H12 -0.70 2.00 4.06; C13 1.10 0.68 3.85; H14 1.92 1.39 3.77; Al(s) -0.03 -1.73 -0.10; Al(s) -1.52 0.87 -0.08; Al(s) 1.48 0.88 -0.10"}, "run_times": ["a search for a fragment's poses with the learned potential PET-MAD (78 atoms): 766 s on 16 vCPUs (AMD EPYC).", "relaxations with a learned potential, and not DFT (78 atoms): 8 s on one shared H100.", "rev-vdW-DF2 relaxation of a slab, 6 runs (64 to 78 atoms): 17 to 360 s each on 16 vCPUs (AMD EPYC, Intel Xeon).", "rev-vdW-DF2 single point on a slab, with a search for lower electronic states, 3 runs (64 to 78 atoms): 14 to 215 s each on 16 vCPUs (AMD EPYC).", "r²SCAN+rVV10 single point on a slab, with a search for lower electronic states, 2 runs (64 to 78 atoms): 59 to 123 s each on 16 vCPUs (AMD EPYC).", "optB88-vdW single point on a slab, with a search for lower electronic states, 2 runs (64 to 78 atoms): 23 to 35 s each on 16 vCPUs (AMD EPYC).", "RPBE single point on a slab, with a search for lower electronic states, 2 runs (64 to 78 atoms): 12 to 27 s each on 16 vCPUs (AMD EPYC).", "rev-vdW-DF2 force constants of an adsorbate by finite differences in the DFT code, 3 runs (78 atoms): 264 to 477 s each on 16 vCPUs (AMD EPYC)."]}